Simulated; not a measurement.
{"formula": "BaAl2O(BO3)2", "space_group": "R32", "property": "point defect", "of": {"defect": "Ba vacancy"}, "method": {"name": "HSE06 supercell at one k-point, with the atoms held where r²SCAN left them after a search in PBEsol, and corrected for its size", "program": "VASP 6.6.1, with our DFT code for the band gap and the permittivities, and pydefect 0.10.1 for the correction", "known_error": "This sort of defect wasn't checked systematically, but donors' levels deeper than 0.1 eV were 0.3 eV from measured ones on average, and anion vacancies' 0.5 eV; it binds localised holes less deeply than our study in r²SCAN, by up to 2 eV in the widest gaps."}, "notes": ["Charges from +2 to −2 were calculated, in a supercell of 48 atoms whose images lie 10.0 Å apart. There, at one mean-value k-point, away from Γ, VASP relaxed 14 defect structures with PBEsol, and then, with r²SCAN, the best at each charge that the defect held. A relaxation stops, often at its first step in the second functional, once it is predicted to gain under 4 meV more in the first or 8 meV in the second, and that gain is counted. One that runs out of steps may have up to 50 meV left. The size correction (after Kumagai and Oba) uses a static permittivity of 4.9 to 6.2 by axis.", "The remaining notes are on the crystal's structure and ground state.", "The gap in r²SCAN is typically 20 to 30% too narrow, by our tests."], "caution": "Some of these results are doubtful; see the notes after them.", "values": {"host_band_gap_eV": 6.39, "stable_charges": [0, -1, -2], "further_charges_may_be_stable": true, "transition_levels": [{"charges": "0/-1", "above_valence_band_eV": null, "below_conduction_band_eV": null}, {"charges": "-1/-2", "above_valence_band_eV": 1.3, "below_conduction_band_eV": 5.09}]}, "structure": {"cell": {"a": 5.022, "c": 24.519}, "sites": [["Ba", "3a", 0, 0, 0], ["Al", "6c", 0, 0, 0.4315], ["B", "6c", 0, 0, 0.2632], ["O", "3b", 0, 0, 0.5], ["O", "18f", 0.0269, 0.5748, 0.9328]], "relaxed_in": "r²SCAN", "starting_structure": "a calculated one from the Materials Project"}, "ground_state": {"method": "r²SCAN", "program": "our DFT code", "energy_above_hull_meV_per_atom": 18, "magnetic_order": "none"}, "notes_on_the_results": {"notes": ["VASP then ran HSE06 on two of the defect's structures and on the perfect cell, with the atoms held. Those are the states that were stable in r²SCAN or might become so, and the hybrid hasn't tested any other charge. The valence-band top is the perfect cell's highest level, moved by r²SCAN's step from its k-point to the true top, and the gap of 6.4 eV is HSE06's by our DFT code.", "As the Fermi level rises through the gap, the defect's charge goes from 0 to −1, then −2. (0/−1) isn't settled: at a charge of 0, a further hole may well be held like the one before it, but this method can't show by how much. (−1/−2) lies 1.30 eV above the valence-band top and 5.09 eV below the conduction-band bottom. It isn't known whether the defect can turn positive.", "Counting from the valence-band top, the study from r²SCAN's energies, in the same gap, has (0/−1) not settled; (−1/−2) at 2.44 eV. That study's energy at a charge of −1 isn't plain r²SCAN's, whose self-interaction tends to spread a carrier. The trapped hole's energy is taken from its orbital, as calculated in the same structure without that carrier.", "At a charge of −2, its 12 nearest O (at first 2.75 to 3.27 Å away) move about 0.1 Å outwards. At a charge of −1, with one unpaired electron and 63% of the atoms' spin on one O, its 12 nearest O (at first 2.75 to 3.27 Å away) move by up to 0.2 Å outwards.", "With self-interaction taken out, the study in r²SCAN traps a hole 2.44 eV from the valence-band top, at a charge of −1. Methods can differ by half an eV or more on such a carrier, even on one structure.", "At a charge of +2 and 0 at least one starting structure didn't settle, or rearranged the whole cell, and is left out. At a charge of 0 or above, the vacancy's holes can bond the anions around it in many ways. So further starting structures brought those anions together, or moved one towards the empty site. The most promising new structures, if any, were also relaxed in r²SCAN, and count where it finds them clearly lower. A still lower one isn't ruled out.", "HSE06 often makes so wide a gap too narrow, by a few tenths of an eV or, in the widest, by over 2 eV, so levels may lie further from one edge or both than is given, and one just inside the true gap may be missed."]}, "run_times": {"this_property": ["Our DFT code, r²SCAN single point (12 atoms, 64 k-points): 7 s on 4 vCPUs (AMD EPYC).", "Our DFT code, HSE06 single point with band energies (12 atoms, 32 k-points, bands at 1 k-point): 22 s on 16 vCPUs (AMD EPYC).", "Our DFT code, r²SCAN single point with band energies (12 atoms, 108 k-points, bands at 4 k-points): 10 s on 4 vCPUs (AMD EPYC).", "Our DFT code, r²SCAN DFPT Γ-point phonons, permittivity and Born charges with their ground state (12 atoms, 64 k-points, further k-points of its own for the field's response): 19 s on 16 vCPUs (AMD EPYC).", "pydefect, finite-size charge corrections, 17 runs: 2 to 4 s each on 4 vCPUs, summing to 43 s.", "Its runs, timed or not, include those on the perfect crystal, and the semilocal search for the defect's structures."]}}